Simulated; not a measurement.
{"formula": "Tl2Pu3TeO12", "space_group": "P-1", "property": "orbital make-up of the electronic states", "method": {"name": "r²SCAN+U (U = 1 eV on Pu), with Löwdin's projections of the states", "program": "dft", "known_error": "We haven't tested it with a U on an f shell, and without a U another choice of orbitals often changes a share by 10 to 60% of itself, and typically moves a centre by 0.1 eV, or by 0.3 for an early metal's d and 0.7 for a metal's p."}, "notes": ["The DFT code projects the states on free atoms' orbitals, made orthogonal by Löwdin's method, and our own script averages over energy, so counts and shares are approximate.", "A shell's centre is the mean energy of the middle 80% of its filled states, over all its element's atoms, and its marks are the means around their 10% and 90% points. Its count includes its share of the bonds, so a formally empty shell has one too.", "What a shell has below the lowest energy that is counted, as in the 2s bands of N, O and F, is left out, so its count can be short.", "Energies are from the valence-band top, and states are counted down to −12 eV, or −17 for Tl 6s and Te 5s. A shell may have gaps between its marks, so its centre is a mean and needn't be a level. Weight in a distant band can pull a mark far out, and the centre too.", "The U lowers the filled states of the shell that it acts on and raises the empty ones, so these figures depend on its size.", "In reality the 5f states of Pu are much changed by spin–orbit coupling and by correlation, which are left out, so their figures are only a rough guide.", "The shares of the highest filled and the lowest empty state are means over any states that are degenerate with them. Those within 0.3 eV can differ, since a flatter band nearby can outweigh that state.", "The rest of the states lies in shells that aren't named, such as most elements' outer s, or in no orbital, as between the atoms. Most metals' empty p shells aren't projected on, so their neighbours' counts and shares take in part of that weight.", "The d shell of Pu is wide enough to take in part of the neighbours' states, so its weight in the filled states can be too high.", "These states are calculated without spin–orbit coupling, which would split Te 5p and Tl 6p.", "The remaining notes are on the crystal's structure and ground state.", "r²SCAN+U can choose the wrong magnetic order, or give one to a crystal that really has none.", "With a U, an order of the f orbitals can distort a crystal far more than it really does."], "caution": "The crystal's structure or ground state is in some doubt; see the notes after the results.", "values": {"filled_shells": {"Tl 6s": {"electrons_per_atom": 1.8, "centre_eV": -3.43, "lower_mark_eV": -5.3, "upper_mark_eV": -1.4}, "Tl 6p": {"electrons_per_atom": 0.4, "centre_eV": -2.54, "lower_mark_eV": -4.8, "upper_mark_eV": -1.0}, "Pu 6d": {"electrons_per_atom": 1.5, "centre_eV": -4.12, "lower_mark_eV": -5.5, "upper_mark_eV": -2.2}, "Pu 5f": {"electrons_per_atom": 4.8, "centre_eV": -1.96, "lower_mark_eV": -4.0, "upper_mark_eV": -0.5}, "Te 5s": {"electrons_per_atom": 0.7, "centre_eV": -9.39, "lower_mark_eV": -10.4, "upper_mark_eV": -8.1}, "Te 5p": {"electrons_per_atom": 1.2, "centre_eV": -5.52, "lower_mark_eV": -6.4, "upper_mark_eV": -3.8}, "O 2p": {"electrons_per_atom": 4.6, "centre_eV": -3.0, "lower_mark_eV": -5.2, "upper_mark_eV": -1.1}}, "shares_within_0.3_eV_of_the_valence_band_top_percent": {"Pu 5f": 48, "O 2p": 48, "Tl 6p": 1, "the rest": 2}, "shares_within_0.3_eV_of_the_conduction_band_bottom_percent": {"Pu 5f": 82, "O 2p": 14, "the rest": 3}, "shares_of_the_highest_filled_state_percent": {"O 2p": 55, "Pu 5f": 41, "Tl 6p": 1, "the rest": 2}, "shares_of_the_lowest_empty_state_percent": {"Pu 5f": 85, "O 2p": 11, "Pu 6d": 1, "the rest": 3}, "other_spins_edge_below_the_valence_band_top_eV": 0.47, "other_spins_edge_above_the_conduction_band_bottom_eV": 0.64, "top_and_bottom_have_opposite_spins": false}, "structure": {"cell": {"a": 7.746, "b": 7.802, "c": 7.823, "alpha": 60.8, "beta": 61.39, "gamma": 61.87}, "sites": [["Tl", "2i", 0.2219, 0.7018, 0.4448], ["Pu", "1a", 0, 0, 0], ["Pu", "1e", 0.5, 0.5, 0], ["Pu", "1f", 0.5, 0, 0.5], ["Te", "1d", 0.5, 0, 0], ["O", "2i", 0.1536, 0.7181, 0.0713], ["O", "2i", 0.2111, 0.0527, 0.0748], ["O", "2i", 0.2228, 0.0566, 0.6481], ["O", "2i", 0.4419, 0.3399, 0.288], ["O", "2i", 0.4483, 0.9474, 0.2907], ["O", "2i", 0.462, 0.2876, 0.918]], "relaxed_in": "r²SCAN+U (U = 1 eV on Pu)", "starting_structure": "a calculated one from the Alexandria database"}, "ground_state": {"method": "r²SCAN+U", "program": "dft", "energy_above_hull_meV_per_atom": 191, "magnetic_order": "ferromagnetic", "kind_of_order_is_decided_in_this_method": false}, "notes_on_the_results": {"notes": ["The remaining notes are on the crystal's structure and ground state.", "The crystal's relaxation moved far from the starting structure.", "The crystal's relaxation began in space group R-3m with 18 atoms in the primitive cell, and didn't keep that symmetry.", "The ground state's moments on plutonium are the spins alone, without the orbital moments that spin–orbit coupling brings. The real moments on plutonium, and their order, may be quite different, or they may vanish.", "The magnetic order is undecided, since the lowest states are too close to rank with confidence.", "The gap depends on the order: in r²SCAN+U and on the same k-points, another state, with opposed spins and no net moment, has a gap that is 0.10 eV wider.", "The electrons with a U may settle in several states, and this is the lowest that a search found in this cell."]}, "run_times": {"this_property": ["r²SCAN+U single point with density of states (18 atoms, 5×5×5 k-mesh, 9×9×9 k-mesh for the density of states, spin-polarised): 5.0 min on 16 vCPUs (Intel Xeon)."]}}